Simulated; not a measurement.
{"formula": "ZrO2", "space_group": "P2_1/c", "property": "a dopant's or impurity's charge states, levels and formation energy", "of": {"defect": "interstitial Li"}, "series": ["Guests between the atoms in ZrO2 (P2_1/c)", "Li between the atoms in different crystals"], "results": {"r²SCAN": {"method": {"name": "r²SCAN supercell at one k-point, searched from several starting structures in PBEsol, corrected for its size, and set against HSE06's band edges, with the energies of the states that are stable or nearly so from a larger supercell of 144 atoms", "program": "VASP 6.6.1 for the supercells and the alignment of the band edges, and our DFT code for the host's permittivities, gap in HSE06 and competing phases, with our own scripts for the search, the relaxations and the size correction", "known_error": "As it's run here, against 10 measured levels of interstitials (all in Si or Ge), this method was 0.08 eV off on average, or 7% of the gap (18% at worst), where guessing mid-gap is 27% off. Any that it didn't find in the gap (2) count as at its edge. That passed our mark. The tests of the method as it's run here weren't blind: the calculation, and our rules for which values count, were refined after results on those cases had been seen, though nothing was fitted to them. Formation energies were checked only for 8 interstitial 3d metals in Si, and were 0.43 eV (16%) from measured ones on average, and mostly too low.", "formation_energies": "They are VASP's, all lowered by 0.03 eV, which is our DFT code's difference from it on single points at a charge of +1, each with its own elements. That is because VASP's PAW files here are lighter."}, "values": {"host_band_gap_in_HSE06_eV": 5.21, "stable_charges": null, "transition_levels": [{"charges": "+1/0", "above_valence_band_eV": null, "below_conduction_band_eV": null}], "formation_energy_with_fermi_level_at_valence_band_top_eV": {"+1": -3.31, "0": null}, "formation_energy_with_fermi_level_in_mid_gap_eV": -0.71, "growth_for_these_energies": {"favours_the_defect": "most", "chemical_potentials_from_elements_at_0_K_eV": {"Li": -0.55}, "in_equilibrium_with": ["solid ZrO (structure by analogy)", "solid Li₂ZrO₃ from the Materials Project"]}, "unpaired_electrons": {"+1": 0, "0": 1}}, "bader_charges": {"method": "Bader's partition of r²SCAN's density in our DFT code, on VASP's structures and spins, in units of e. They are usually much smaller than formal charges.", "by_the_cell's_charge": {"+1": {"guest": 0.87, "nearest_neighbours": [{"element": "O", "count": 4, "mean_charge": -1.39, "in_the_perfect_crystal": -1.34}]}, "−1": {"guest": 0.85, "nearest_neighbours": [{"element": "O", "count": 4, "mean_charge": -1.4, "in_the_perfect_crystal": -1.34}]}}}, "second_code": {"method": "Our DFT code repeated the stable states in r²SCAN as single points on VASP's structures and spins, with its own PAW files and its own energies of the elements. It then searched each for a lower electronic state, with the spin free and the atoms held. The structures, the band edges, any change in a larger supercell and any hydrogen-like estimate are taken from the first calculation, so those aren't checked. For a localised carrier only the closed shell at its structure was repeated, since its energy is taken from that.", "formation_energy_from_the_elements_in_mid_gap": {"VASP_eV": -1.24, "dft_eV": -1.26, "difference_as_percent": -2.1}, "search_by_charge": {"+1": "It found no state more than 0.05 eV lower.", "−1": "It found no state more than 0.05 eV lower."}}}, "HSE06": {"method": {"name": "HSE06 supercell at one k-point, with the atoms relaxed from where r²SCAN left them after a search in PBEsol, and corrected for its size, with r²SCAN's changes of energy in a larger supercell of 144 atoms", "program": "Our DFT code, after the semilocal runs in VASP 6.6.1, with our own scripts for the search, the relaxations and the size correction", "known_error": "As it's run here, against 9 measured levels of interstitials (all in Si or Ge), this method was 0.13 eV off on average, or 12% of the gap (28% at worst), where guessing mid-gap is 26% off. Any that it didn't find in the gap (2) count as at its edge. That missed our pass mark, since it lacked over a fifth of the levels. It gave no value for 1 more. The tests of the method as it's run here weren't blind: the calculation, and our rules for which values count, were refined after results on those cases had been seen, though nothing was fitted to them."}, "values": {"host_band_gap_eV": 5.29, "stable_charges": null, "transition_levels": null}}, "DD-RSH-CAM": {"method": {"name": "DD-RSH-CAM supercell at one k-point, with the atoms relaxed from where r²SCAN left them after a search in PBEsol, and corrected for its size, with r²SCAN's changes of energy in a larger supercell of 144 atoms", "program": "Our DFT code, after the semilocal runs in VASP 6.6.1, with our own scripts for the search, the relaxations and the size correction", "known_error": "As it's run here, against 9 measured levels of interstitials (all in Si or Ge), this method was 0.23 eV off on average, or 20% of the gap (54% at worst), and mostly too high, where guessing mid-gap is 26% off. Any that it didn't find in the gap (2) count as at its edge. That missed our pass mark, since it lacked over a fifth of the levels. It gave no value for 1 more. The tests of the method as it's run here weren't blind: the calculation, and our rules for which values count, were refined after results on those cases had been seen, though nothing was fitted to them."}, "values": {"host_band_gap_eV": 6.33, "stable_charges": null, "transition_levels": null}}}, "formation_energy_from_the_elements_in_mid_gap": {"about": "The guest comes from its element at 0 K, and any atom that it replaces returns to its own, so no compound limits their chemical potentials. The Fermi level is in the middle of HSE06's gap, and each method has its own lowest charge there. The elements have r²SCAN's structures and magnetic orders in each method, but for weak moments and moves worth under 0.05 eV, and any change that r²SCAN found in a larger supercell is added in each. Unless it's noted otherwise, the r²SCAN and rev-vdW-DF2 values are VASP's, shifted by our DFT code's difference from it on single points in r²SCAN. The HSE06 value comes from the same code and supercells as its levels, with no dispersion forces. The rev-vdW-DF2 value comes from single points in VASP on r²SCAN's structures and spins, at each charge within 0.5 eV of the lowest in r²SCAN. HSE06's and rev-vdW-DF2's formation energies haven't been checked against measurements.", "r²SCAN": {"program": "VASP, shifted towards our DFT code", "charge": 1, "energy_eV": -1.26}, "HSE06": {"no_value": "It isn't settled in this method."}, "rev-vdW-DF2": {"program": "VASP, shifted towards our DFT code", "charge": 1, "energy_eV": -1.17}, "agreement": {"on_the_sign": "they agree", "spread_eV": 0.09, "spread_as_percent_of_the_mean_size": 7}}, "explaining_quantities": {"about": "These are for the first supercell, and the charges that came out stable, except those whose energy is only an estimate. Each functional relaxes from the last one's structure, and stops once it's predicted to gain under 8 meV more (16 in r²SCAN, after its first step), so distances may be a few hundredths of an Å off its own minimum, or still the last one's. One k-point can split bonds that should be equal, by as much as 6% for a soft centre in a narrow gap, and so a splitting of that size doesn't show a real distortion. A guest's move off its site may be false too. Orbitals are Kohn–Sham ones at the supercell's one k-point, which misses the band edges, and count from that functional's own valence-band top with no correction for the cell's charge, so they aren't transition levels. The nearest atoms needn't all be bonded.", "host_band_edges_on_r²SCAN's_structure_with_the_mean_potentials_aligned": {"r²SCAN": {"valence_band_top_eV": 0.0, "conduction_band_bottom_eV": 4.15}, "HSE06": {"valence_band_top_eV": -0.7, "conduction_band_bottom_eV": 4.51}}, "host_static_permittivity_in_r²SCAN_principal_values": [16.5, 21.0, 22.8], "r²SCAN": {"moments_and_shares": "within VASP's atomic spheres", "by_charge": {"+1": {"is_settled": false, "no_atom_moved_in_this_functional": true, "nearest_atoms_Å": {"O": [1.8, 1.82, 1.93, 2.12]}, "largest_move_of_a_host_atom_Å": 0.11, "the_cell's_moment_μB": 0, "highest_filled_orbital": {"eV": -0.09, "percent_on_the_guest": 0}, "lowest_empty_orbital": {"eV": 4.29, "percent_on_the_guest": 0}}, "0": {"is_settled": false, "nearest_atoms_Å": {"O": [1.81, 1.83, 1.95, 2.1]}, "largest_move_of_a_host_atom_Å": 0.17, "percent_of_the_trapped_carrier_on_the_guest": 3}, "-1": {"is_settled": false, "nearest_atoms_Å": {"O": [1.83, 1.83, 1.98, 2.04]}, "largest_move_of_a_host_atom_Å": 0.3, "the_cell's_moment_μB": 0, "highest_filled_orbital": {"eV": 3.85, "percent_on_the_guest": 4}, "lowest_empty_orbital": {"eV": 4.33, "percent_on_the_guest": 0}}}}, "HSE06": {"moments_and_shares": "Hirshfeld's and Voronoi's, in our DFT code", "by_charge": {"+1": {"is_settled": false, "nearest_atoms_Å": {"O": [1.8, 1.81, 1.93, 2.12]}, "largest_move_of_a_host_atom_Å": 0.12, "the_cell's_moment_μB": 0, "highest_filled_orbital": {"eV": -0.09, "percent_on_the_guest": 0}, "lowest_empty_orbital": {"eV": 5.44, "percent_on_the_guest": 0}}, "-1": {"is_settled": false, "nearest_atoms_Å": {"O": [1.82, 1.83, 2.02, 2.02]}, "largest_move_of_a_host_atom_Å": 0.33, "the_cell's_moment_μB": 0, "highest_filled_orbital": {"eV": 4.31}, "lowest_empty_orbital": {"eV": 5.46, "percent_on_the_guest": 0}}}}, "DD-RSH-CAM": {"moments_and_shares": "Hirshfeld's and Voronoi's, in our DFT code", "by_charge": {"+1": {"is_settled": false, "nearest_atoms_Å": {"O": [1.78, 1.81, 1.94, 2.1]}, "largest_move_of_a_host_atom_Å": 0.11, "the_cell's_moment_μB": 0, "highest_filled_orbital": {"eV": -0.09, "percent_on_the_guest": 0}, "lowest_empty_orbital": {"eV": 6.48, "percent_on_the_guest": 0}}, "-1": {"is_settled": false, "nearest_atoms_Å": {"O": [1.8, 1.84, 1.99, 2.05]}, "largest_move_of_a_host_atom_Å": 0.34, "the_cell's_moment_μB": 0, "highest_filled_orbital": {"eV": 4.75, "percent_on_the_guest": 13}, "lowest_empty_orbital": {"eV": 6.5, "percent_on_the_guest": 0}}}}}, "structure": {"host": {"relaxed_in": "r²SCAN", "relaxed_by": "our DFT code", "cell": {"a": 5.153, "b": 5.225, "c": 5.33, "beta": 99.41}, "sites": [["Zr", "4e", 0.2239, 0.0421, 0.2903], ["O", "4e", 0.0504, 0.7427, 0.5221], ["O", "4e", 0.4311, 0.167, 0.6554]], "starting_structure": "a measured one from the Crystallography Open Database"}, "defect_in_r²SCAN": {"supercell_vectors_Å": [[6.014, -5.225, -5.27], [6.014, 5.225, -5.27], [3.43, 0.0, 10.51]], "the_16_nearest_atoms_from_the_guest_by_charge_Å": {"+1, not settled": [["O", 0.78, -1.28, -0.98], ["O", 1.29, 1.29, -0.01], ["O", -1.46, 0.82, 0.95], ["O", -1.03, 0.91, -1.62], ["Zr", -0.43, 2.52, -0.3], ["O", 0.34, -2.09, 1.61], ["Zr", -0.9, -0.66, 2.45], ["O", -1.99, -1.68, 0.71], ["Zr", 2.59, -0.21, -0.75], ["O", 0.85, 0.46, 2.64], ["Zr", -2.72, -0.21, -0.71], ["Zr", -0.44, -2.85, -0.28], ["Zr", 0.02, -0.65, -2.94], ["O", -1.55, -1.76, -1.92], ["O", 1.77, 0.44, -2.64], ["Zr", 2.05, 1.97, 1.93]], "0, not settled": [["O", 0.82, -1.27, -0.99], ["O", 1.28, 1.31, 0.02], ["O", -1.46, 0.86, 0.99], ["O", -1.02, 0.91, -1.6], ["Zr", -0.46, 2.53, -0.26], ["O", 0.31, -2.07, 1.65], ["Zr", 2.57, -0.2, -0.73], ["Zr", -0.94, -0.65, 2.47], ["Zr", -2.67, -0.23, -0.66], ["Zr", -0.5, -2.77, -0.22], ["O", 0.83, 0.48, 2.68], ["O", -2.16, -1.7, 0.83], ["Zr", 0.02, -0.65, -2.91], ["O", -1.58, -1.75, -1.91], ["O", 1.76, 0.43, -2.62], ["Zr", 2.03, 1.98, 1.96]], "-1, not settled": [["O", 0.86, -1.32, -0.92], ["O", 1.3, 1.29, 0.09], ["O", -1.43, 0.91, 1.03], ["O", -1.0, 0.88, -1.54], ["Zr", -0.47, 2.5, -0.18], ["Zr", 2.59, -0.24, -0.66], ["Zr", -2.63, -0.28, -0.58], ["Zr", -0.94, -0.69, 2.46], ["Zr", -0.51, -2.74, -0.09], ["O", 0.28, -2.22, 1.8], ["O", 0.85, 0.43, 2.72], ["Zr", 0.04, -0.69, -2.84], ["O", -1.56, -1.78, -1.85], ["O", -2.27, -1.77, 0.92], ["O", 1.76, 0.39, -2.53], ["Zr", 2.05, 1.94, 2.02]]}}}, "notes": {"on all the methods": ["Charges from +1 to −1 were calculated, in a supercell of 72 atoms whose images lie 9.6 Å apart. There, at one mean-value k-point, away from Γ, VASP relaxed 55 defect structures with PBEsol, and then, with r²SCAN, the best at each charge that the defect held. A relaxation stops, often at its first step in the second functional, once it is predicted to gain under 4 meV more in the first or 8 meV in the second (16 after its first step), and that gain is counted. One that runs out of steps may have up to 50 meV left. The size correction (after Kumagai and Oba) uses a static permittivity of 17 to 23 by axis. Of the structures in PBEsol, 36 began from random places, at charges of +1, 0 and −1, and 14 of these came to no usable end. Where PBEsol left other forms near the best there, the lowest few were relaxed in r²SCAN too. Last, two in PBEsol began from the best structure of a nearby charge. That stage found no clearly lower state that is counted. Since the first supercell's size can decide between close structures, two more of them, at a charge of +1, were relaxed in r²SCAN in a larger one too. No clearly lower state came of that.", "At a charge of −1 the defect has more electrons than its kind usually holds. The extra electrons may be trapped on the host's atoms beside it, and no run shows whether they would be lower if trapped far away.", "Only its likeliest places and some random ones were calculated, so a lower one may have been missed.", "A guest that takes a host atom's site, and leaves that atom between the others, can count as this defect too, but the search often misses such forms. The values aren't compared with those of the two as separate defects, which may cost less.", "Only the nearest neighbours are listed, so longer bonds may be left out.", "Every value leaves out spin–orbit coupling, which in r²SCAN hardly changes the host's gap.", "The host was relaxed with its symmetry kept. On a coarser k-mesh that both codes took, VASP's gap with the supercell's PAW files differs from our DFT code's in HSE06 by +0.003 eV (+0.1%), and in DD-RSH-CAM by +0.014 eV (+0.2%).", "DD-RSH-CAM's share of exact exchange comes from the electronic permittivity in r²SCAN, and wasn't made self-consistent. Fitted to the screening in the random-phase approximation on r²SCAN's bands, its inverse range is 1.47 Å⁻¹.", "The search can still miss a lower structure. In 91 settled defects of a random sample, twelve further random starting structures at each charge that they held lowered the least energy at some Fermi level by over 0.1 eV in 11, in r²SCAN's first supercell. The median of those falls was 0.4 eV (17% of the gap), and the largest 1.9 eV. Counting unstable charges too, 27 of 424 states fell by over 0.1 eV. This record's values include no such further random structures.", "To scale any error here, 0.1 eV is 1.9% of this crystal's gap in HSE06. The tests and other runs of ours that the methods' notes cite mostly used earlier builds of the programs."], "on r²SCAN": ["Aligned by the mean electrostatic potential, HSE06's valence-band top lies 0.70 eV below r²SCAN's, and its conduction-band bottom 0.36 eV above r²SCAN's, whose gap is 4.15 eV with the supercell's settings. Unless it is said below, a deep level stays put while those edges move, so its depth changes by that edge's shift.", "With r²SCAN, VASP also relaxed the states that are stable or nearly so in a larger supercell, of 144 atoms whose images lie 12.5 Å apart, and corrected them likewise. That changed their energies by −0.01 eV at +1, −0.02 eV at 0 with the electron trapped, −0.01 eV at 0 with the electron trapped in another way and −0.07 eV at −1. The results include those changes, while the structures and the relaxation that follows a capture are the first cell's. Any other charge takes the change of the nearest one that was repeated without a trapped carrier. Counting from the valence-band top, the first cell alone gave (+1/0) at 4.80 eV; (0/−1) unsettled at 5.08 eV. Not all of that is settled.", "At a charge of +1, it has 4 O at 1.80 to 2.12 Å. At a charge of −1, it has 4 O at 1.83 to 2.04 Å. At a charge of 0 the defect has the localised electron. It is shared by two Zr, which close from 3.51 to 3.37 Å and hold 36% and 20% of its orbital.", "From its element at 0 K, whatever else that would form, it costs 0.55 eV less.", "The following capture's numbers are only for information, and aren't settled, since the energy of one of its two charges isn't. At a charge of 0 the defect can capture a hole from the valence-band top, which frees 4.80 eV. The atoms then move, by 1.6 amu^½ Å in mass-weighted distance, and give 0.75 eV to phonons, so the emission peaks at 4.05 eV. Of that relaxation, 0.31 eV is the correction for the cell's size, mostly for the ions' polarisation beyond it. The motion and its forces are only those within the cell. By the forces that set off that motion, the phonons' mean energy is 69 meV, and so the Huang–Rhys factor is 11. That makes the band 0.54 eV wide at half its height in the cold, and 0.58 eV at 300 K. The two states' parabolas cross 5.5 eV up, which is the classical barrier to capture without light. Any error in HSE06's gap passes into these energies.", "At a charge of 0 the electron is loosely trapped. In our tests such ones came out up to 1.1 eV deeper than in HSE06, so that charge's energy and levels aren't settled. A charge more negative than 0 would be unusual for this defect, and isn't counted. Whether a charge more negative than 0 is stable isn't known, since that turns on an energy that this method can't give.", "These numbers aren't settled, and are only for information. The charges that came out stable are +1, 0 and −1. With the Fermi level at the valence-band top, the formation energy came out at 1.49 eV at a charge of 0 and 6.51 eV at −1. A localised carrier's energy is from an orbital of the distorted cell without it, and moves with its band edge from r²SCAN to HSE06. Counted from the valence-band top, the runs put the level (+1/0) at 4.80 eV and the level (0/−1) at 5.02 eV.", "O₂ is taken as no richer than at 1000 K and 1 bar, and all else is at 0 K. With the Fermi level less than 3.31 eV above the valence-band top its energy is below zero, so it would form until it had pushed the Fermi level back.", "HSE06 often makes so wide a gap too narrow, by a few tenths of an eV or, in the widest, by over 2 eV, so levels may lie further from one edge or both than is given, and one just inside the true gap may be missed. The edges' error also passes into the formation energies of charged states, and of those with a shallow or localised carrier.", "The chemical potentials rest on energies at 0 K in r²SCAN, by our DFT code, of the elements, the host and any competing phases, each relaxed within its symmetry and searched for lower magnetic states in small cells. Those phases were picked from lists of known and predicted crystals by earlier calculations and learned potentials' estimates, so one may have been missed. Unmeasured cells that seem to be only the host with a little of the guest weren't counted.", "Between the charges +1 and −1 this Li's Bader charge changes by only 0.02 e, so the carriers that make that difference probably lie mostly on the host's atoms."], "on HSE06": ["Our DFT code then relaxed the perfect cell and four of the defect's structures in HSE06, on the same lattice. The perfect cell's atoms moved by up to 0.01 Å, which gained 0.04 eV, and the defect's structures were given the same moves beforehand. The valence-band top and the gap of 5.29 eV are HSE06's by our DFT code for the crystal's own cell, whose atoms were relaxed likewise, but on a k-mesh and with its symmetry kept. That widened the gap by 0.08 eV.", "The study in r²SCAN has these doubts. At a charge of 0 the electron is loosely trapped. In our tests such ones came out up to 1.1 eV deeper than in HSE06, so that charge's energy and levels aren't settled. A charge more negative than 0 would be unusual for this defect, and isn't counted. Whether a charge more negative than 0 is stable isn't known, since that turns on an energy that this method can't give. The hybrid started only from its structures, so a level beside a charge of −1 isn't settled here either.", "At each structure's end our DFT code searched for a lower electronic state, with the net spin free. The atoms were held in that search, so it can miss a state that is lower only once they have moved. For the states that count it found none more than 0.03 eV lower.", "With r²SCAN, VASP also relaxed the states that are stable or nearly so in a larger supercell, of 144 atoms whose images lie 12.5 Å apart, and corrected them likewise. That changed their energies by −0.01 eV at +1, −0.02 eV at 0 and −0.07 eV at −1. HSE06 wasn't run in that cell, and its energies at those charges are given the same changes. Any other charge takes the change of the nearest one that was repeated without a trapped carrier. Where its own electron is spread and not trapped, that state takes the change of the one without it.", "As the Fermi level rises through the gap, the defect's charge seems to go from +1 to −1. (+1/−1) isn't settled, and came out 5.04 eV above the valence-band top and 0.25 eV below the conduction-band bottom. It takes more than one electron at once, but there the charge 0 lies 0.01 eV higher, so near that a negative U isn't shown.", "Counting from the valence-band top, the study from r²SCAN's energies, in HSE06's gap of 5.21 eV on r²SCAN's structure, has (+1/0) at 4.80 eV; (0/−1) unsettled at 5.02 eV. That study's energy at a charge of 0 isn't plain r²SCAN's, whose self-interaction tends to spread a carrier. The trapped electron's energy is taken from its orbital, as calculated in the same structure without that carrier. Not all of that study's levels are settled.", "At a charge of +1, it has 4 O at 1.80 to 2.12 Å. At a charge of −1, it has 4 O at 1.82 to 2.02 Å.", "The defect's own relaxation in HSE06 gained 0.01 eV at +1, 0.14 eV at 0 and 0.04 eV at −1. With self-interaction taken out, the study in r²SCAN traps an electron 0.41 eV from the conduction-band bottom, at a charge of 0. Methods can differ by half an eV or more on such a carrier, even on one structure.", "The following capture's numbers are only for information, and aren't settled, since one of its two states isn't counted as stable. At a charge of −1 the defect can capture a hole from the valence-band top, which frees 5.03 eV. The atoms then move, by 4.6 amu^½ Å in mass-weighted distance, and give 0.76 eV to phonons, so the emission peaks at 4.27 eV. Of that relaxation, 0.30 eV is the correction for the cell's size, mostly for the ions' polarisation beyond it. The motion and its forces are only those within the cell. By the forces that set off that motion, the phonons' mean energy is 66 meV, and so the Huang–Rhys factor is 12. That makes the band 0.53 eV wide at half its height in the cold, and 0.57 eV at 300 K. The two states' parabolas cross 6.0 eV up, which is the classical barrier to capture without light. Any error in HSE06's gap passes into these energies. This capture is at the level (0/−1), 5.03 eV above the valence-band top and 0.26 eV below the conduction-band bottom. That isn't among the levels above, since the state at a charge of 0 misses being stable by 0.01 eV where it comes nearest. In that state, with one unpaired electron and 55% of the atoms' spin on two Zr, it has 5 O at 1.82 to 2.22 Å.", "HSE06 often makes so wide a gap too narrow, by a few tenths of an eV or, in the widest, by over 2 eV, so levels may lie further from one edge or both than is given, and one just inside the true gap may be missed."], "on DD-RSH-CAM": ["Our DFT code then relaxed the perfect cell and four of the defect's structures in DD-RSH-CAM, on the same lattice. The perfect cell's atoms moved by up to 0.06 Å, which gained 0.17 eV, and the defect's structures were given the same moves beforehand. The valence-band top and the gap of 6.33 eV are DD-RSH-CAM's by our DFT code for the crystal's own cell, whose atoms were relaxed likewise, but on a k-mesh and with its symmetry kept. That widened the gap by 0.17 eV. DD-RSH-CAM's share of exact exchange falls from 100% at short range to 21% at long range, which is the inverse of the crystal's electronic permittivity, and is half way between at 0.3 Å. Where a band edge is made of d levels whose shell isn't full, DD-RSH-CAM's gap can be far too wide: by 1 to 3 eV in the monoxides from MnO to NiO (Liu et al., 2020, J. Phys.: Condens. Matter 32, 015502). In our tests it is 0.7 eV too wide in TiO₂, whose shell is empty, and in LiCoO₂, whose cobalt has no moment, it is 6.5 eV where HSE06 gives 4.2.", "The study in r²SCAN has these doubts. At a charge of 0 the electron is loosely trapped. In our tests such ones came out up to 1.1 eV deeper than in HSE06, so that charge's energy and levels aren't settled. A charge more negative than 0 would be unusual for this defect, and isn't counted. Whether a charge more negative than 0 is stable isn't known, since that turns on an energy that this method can't give. The hybrid started only from its structures, so a level beside a charge of −1 isn't settled here either.", "At each structure's end our DFT code searched for a lower electronic state, with the net spin free. The atoms were held in that search, so it can miss a state that is lower only once they have moved. For the states that count it found none more than 0.03 eV lower.", "With r²SCAN, VASP also relaxed the states that are stable or nearly so in a larger supercell, of 144 atoms whose images lie 12.5 Å apart, and corrected them likewise. That changed their energies by −0.01 eV at +1, −0.02 eV at 0 and −0.07 eV at −1. DD-RSH-CAM wasn't run in that cell, and its energies at those charges are given the same changes. Any other charge takes the change of the nearest one that was repeated without a trapped carrier. Where its own electron is spread and not trapped, that state takes the change of the one without it.", "As the Fermi level rises through the gap, the defect's charge seems to go from +1 to −1. (+1/−1) isn't settled, and came out 5.76 eV above the valence-band top and 0.57 eV below the conduction-band bottom. It takes more than one electron at once, but there the charge 0 lies 0.02 eV higher, so near that a negative U isn't shown.", "Counting from the valence-band top, the study from r²SCAN's energies, in HSE06's gap of 5.2 eV, has (+1/0) at 4.80 eV; (0/−1) unsettled at 5.02 eV. That puts (+1/0) 0.41 eV below HSE06's conduction-band bottom. That study's energy at a charge of 0 isn't plain r²SCAN's, whose self-interaction tends to spread a carrier. The trapped electron's energy is taken from its orbital, as calculated in the same structure without that carrier. Not all of that study's levels are settled.", "At a charge of +1, it has 4 O at 1.78 to 2.10 Å. At a charge of −1, it has 4 O at 1.80 to 2.05 Å.", "The defect's own relaxation in DD-RSH-CAM gained 0.03 eV at +1, 0.04 eV at 0 and 0.08 eV at −1. With self-interaction taken out, the study in r²SCAN traps an electron 0.41 eV from the conduction-band bottom, at a charge of 0. Methods can differ by half an eV or more on such a carrier, even on one structure.", "The following capture's numbers are only for information, and aren't settled, since one of its two states isn't counted as stable. At a charge of −1 the defect can capture a hole from the valence-band top, which frees 5.74 eV. The atoms then move, by 2.0 amu^½ Å in mass-weighted distance, and give 0.76 eV to phonons, so the emission peaks at 4.98 eV. Of that relaxation, 0.30 eV is the correction for the cell's size, mostly for the ions' polarisation beyond it. The motion and its forces are only those within the cell. By the forces that set off that motion, the phonons' mean energy is 67 meV, and so the Huang–Rhys factor is 11. That makes the band 0.53 eV wide at half its height in the cold, and 0.57 eV at 300 K. The two states' parabolas cross 8.2 eV up, which is the classical barrier to capture without light. Any error in DD-RSH-CAM's gap passes into these energies. This capture is at the level (0/−1), 5.74 eV above the valence-band top and 0.59 eV below the conduction-band bottom. That isn't among the levels above, since the state at a charge of 0 misses being stable by 0.02 eV where it comes nearest. In that state, with one unpaired electron and 56% of the atoms' spin on two Zr, it has 4 O at 1.79 to 2.08 Å."]}, "run_times": ["HSE06 single point, with a search for lower states, in our DFT code, 2 runs (72 to 73 atoms): 14 to 19 s each on one H200.", "HSE06 relaxation, with a search for lower states, in our DFT code, 5 runs (72 to 73 atoms): 11 to 31 s each on one H200.", "HSE06 band edges of the host in our DFT code (12 atoms): 12 s on 16 vCPUs (AMD EPYC).", "HSE06 relaxation of the host's own cell in our DFT code (12 atoms): 41 s on 8 vCPUs (AMD EPYC).", "HSE06 band edges of the host in our DFT code (12 atoms): 31 s on 8 vCPUs (Intel Xeon).", "DD-RSH-CAM single point, with a search for lower states, in our DFT code, 2 runs (72 to 73 atoms): 23 to 26 s each on one H200.", "DD-RSH-CAM relaxation, with a search for lower states, in our DFT code, 5 runs (72 to 73 atoms): 17 to 46 s each on one H200.", "DD-RSH-CAM band edges of the host in our DFT code (12 atoms): 20 s on 16 vCPUs (AMD EPYC).", "DD-RSH-CAM relaxation of the host's own cell in our DFT code (12 atoms): 230 s on 8 vCPUs (Intel Xeon).", "DD-RSH-CAM band edges of the host in our DFT code (12 atoms): 51 s on 8 vCPUs (AMD EPYC).", "HSE06 relaxation, with a search for lower states, in our DFT code (73 atoms): 884 s on 8 vCPUs (Intel Xeon).", "HSE06 single point of a reference in our DFT code (1 atoms): 10 s on 8 vCPUs (AMD EPYC).", "r²SCAN single point, with a search for lower states, in our DFT code, 4 runs (72 to 73 atoms): 42 to 118 s each on 8 vCPUs (AMD EPYC).", "r²SCAN single point of a reference in our DFT code (1 atoms): 3 s on 8 vCPUs (AMD EPYC)."]}